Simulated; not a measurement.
{"formula": "SF6", "space_group": "C2/m", "property": "electric field gradients and quadrupole couplings", "method": {"name": "r²SCAN+rVV10", "program": "dft", "known_error": "In our tests on 74 crystals, 83 quadrupole couplings of various elements lay typically 10% from the measured ones, and within 25% four times in five, though small ones can be far off."}, "notes": ["The gradients are for atoms at rest. Vzz is the tensor's principal value of largest size. A coupling is the size of eQVzz/h, for the isotope's tabulated quadrupole moment Q (Stone, IAEA, INDC(NDS)-0833, 2021). A site's number counts its element's sites in the structure's order.", "The remaining notes are on the crystal's structure and ground state.", "In a crystal of molecules, the gap in r²SCAN+rVV10 was typically 35 to 45% narrower than by G₀W₀ in our tests."], "structure": {"cell": {"a": 13.444, "b": 7.991, "c": 4.643, "beta": 95.78}, "sites": [["S", "2a", 0, 0, 0], ["S", "4i", 0.3319, 0, 0.4199], ["F", "4i", 0.0705, 0, 0.2918], ["F", "4i", 0.2533, 0, 0.6493], ["F", "4i", 0.4104, 0, 0.1905], ["F", "8j", 0.0667, 0.1393, 0.8761], ["F", "8j", 0.1062, 0.3607, 0.402], ["F", "8j", 0.23, 0.3607, 0.7584]], "relaxed_in": "r²SCAN+rVV10", "starting_structure": "a measured one from the Crystallography Open Database"}, "values": {"sites": {"S1": {"Vzz_1e21_V_per_m2": 0.02, "asymmetry": 0.03, "Vzz_axis": "towards a neighbouring F", "isotope": "33S", "quadrupole_coupling_size_MHz": 0.033, "highest_NQR_line_MHz": 0.017}, "S2": {"Vzz_1e21_V_per_m2": 0.0}, "F1": {"Vzz_1e21_V_per_m2": 28.6, "asymmetry": 0.0}, "F2": {"Vzz_1e21_V_per_m2": 28.7, "asymmetry": 0.0}, "F3": {"Vzz_1e21_V_per_m2": 28.7, "asymmetry": 0.01}, "F4": {"Vzz_1e21_V_per_m2": 28.6, "asymmetry": 0.0}, "F5": {"Vzz_1e21_V_per_m2": 28.7, "asymmetry": 0.0}, "F6": {"Vzz_1e21_V_per_m2": 28.6, "asymmetry": 0.0}}}, "ground_state": {"method": "r²SCAN+rVV10", "program": "dft", "energy_above_hull_meV_per_atom": 0, "magnetic_order": "none"}, "notes_on_the_results": {"notes": ["By Löwdin's projections, S1's p orbital along the axis of Vzz holds 0.74 electrons, and the two across it 0.74 each on average. These counts move charge from anions to cations, so they compare only between sites with like neighbours, and to about 0.03 electron. In our tests an imbalance of under 0.2 electron followed the gradient poorly.", "At S2, Vzz is under 0.005 in size, and is counted as zero.", "The remaining notes are on the crystal's structure and ground state.", "Its volume ends 7% smaller than in the measured structure from which it began. The calculation leaves out thermal and zero-point expansion."]}, "run_times": {"this_property": ["r²SCAN+rVV10 single point with electric field gradients (21 atoms, 144 k-points): 10 s on 16 vCPUs (AMD EPYC).", "r²SCAN+rVV10 single point (21 atoms, 144 k-points): 15 s on 16 vCPUs (AMD EPYC).", "Together these used 6.7 vCPU-minutes."]}}